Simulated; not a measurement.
{"formula": "La2OSeF2", "space_group": "R-3m", "property": "Seebeck coefficient against doping and temperature", "of": {"carriers": "electrons"}, "method": {"name": "Boltzmann equation at a constant relaxation time, on r²SCAN's bands with spin–orbit coupling", "program": "The DFT code and BoltzTraP2 26.3.1", "known_error": "In our only tests with gaps over 1 eV in r²SCAN, on three oxides and TiCoSb, whose gaps reach 2.2 eV, it fell short of all 14 measured coefficients, typically by a third. Our checks add no k-points between the lines that a note describes, so a value can occasionally be off by several times what they show, above all where many bands cross near an edge, as in a supercell."}, "notes": ["Each mass is that of one parabolic band with as many electrons and the same conductivity or Seebeck coefficient.", "While one sign of carrier conducts, the coefficient depends on how the relaxation time changes with energy, and not on its length. The second set of values has scattering in proportion to the density of states, which in doped crystals missed measurements by more, nearly always falling short, and sometimes had the wrong sign.", "The highest power factor is sought among the dopings of 10¹⁷ to 10²¹ per cm³ that give the coefficient the carriers' own sign, and leave the Fermi level within 0.5 eV of the gap.", "Doping only moves the Fermi level in the static crystal's bands, which is crude at 10²¹ per cm³. Phonon drag and polarons are left out, and whether the crystal can be so doped or so heated isn't calculated.", "The remaining notes are on the crystal's structure and ground state.", "The gap in r²SCAN is typically 20 to 30% too narrow, by our tests."], "caution": "Some of these results are doubtful; see the notes after them.", "structure": {"cell": {"a": 4.154, "c": 44.643}, "sites": [["La", "6c", 0, 0, 0.1332], ["La", "6c", 0, 0, 0.2934], ["O", "6c", 0, 0, 0.1862], ["Se", "6c", 0, 0, 0.4207], ["F", "6c", 0, 0, 0.0358], ["F", "6c", 0, 0, 0.348]], "relaxed_in": "r²SCAN", "starting_structure": "a calculated one from the Open Quantum Materials Database"}, "values": {"net_doping_per_cm3": [1e+18, 1e+19, 1e+20, 1e+21], "seebeck_coefficient_microvolt_per_K": {"300 K": [-600, -402, -205, -55], "600 K": [-676, -478, -281, -102], "900 K": [-724, -525, -328, -136]}, "seebeck_coefficient_with_scattering_by_density_of_states_microvolt_per_K": {"300 K": [-582, -384, -184, 15], "600 K": [-635, -437, -238, -39], "900 K": [-679, -480, -282, -83]}, "seebeck_coefficient_by_axis_microvolt_per_K": {"a": {"300 K": [-600, -402, -204, -54], "600 K": [-675, -477, -280, -101], "900 K": [-723, -524, -327, -135]}, "c": {"300 K": [-718, -521, -337, -146], "600 K": [-788, -589, -389, -170], "900 K": [-811, -612, -413, -211]}}, "conductivity_over_relaxation_time_1e18_per_ohm_m_s": {"300 K": [0.017, 0.17, 1.6, 11], "600 K": [0.012, 0.12, 1.1, 7.8], "900 K": [0.0074, 0.073, 0.71, 5.5]}, "conductivity_over_relaxation_time_by_axis_1e18_per_ohm_m_s": {"a": {"300 K": [0.025, 0.25, 2.4, 16], "600 K": [0.017, 0.17, 1.7, 12], "900 K": [0.011, 0.11, 1.1, 8.1]}, "c": {"300 K": [0.00011, 0.0011, 0.012, 0.4], "600 K": [0.00022, 0.0023, 0.023, 0.29], "900 K": [0.00023, 0.0023, 0.023, 0.23]}}, "fermi_level_above_the_conduction_band_bottom_eV": {"300 K": [-0.13, -0.07, 0.0, 0.12], "600 K": [-0.31, -0.19, -0.07, 0.08], "900 K": [-0.52, -0.35, -0.17, 0.03]}, "conductivity_mass_in_electron_masses": {"300 K": [1.7, 1.7, 1.7, 2.7], "600 K": [2.4, 2.4, 2.5, 3.6], "900 K": [3.8, 3.8, 3.9, 5.1]}, "seebeck_mass_in_electron_masses": {"300 K": [2.3, 2.3, 2.2, 1.9], "600 K": [2.1, 2.1, 2.0, 1.8], "900 K": [2.0, 2.0, 2.0, 1.8]}, "highest_power_factor_over_relaxation_time_1e10_W_per_m_K2_s": {"300 K": 7.0, "600 K": 11, "900 K": 12}, "doping_at_that_power_factor_per_cm3": {"300 K": 1e+20, "600 K": 3e+20, "900 K": 5e+20}, "seebeck_coefficient_at_that_power_factor_microvolt_per_K": {"300 K": -173, "600 K": -184, "900 K": -192}, "gap_of_these_bands_eV": 2.95}, "ground_state": {"method": "r²SCAN", "program": "dft", "energy_above_hull_meV_per_atom": 16, "magnetic_order": "none"}, "notes_on_the_results": {"notes": ["The bands have a gap of 2.95 eV, against a gap of 3.07 eV without spin–orbit coupling. r²SCAN puts empty f bands too low and filled ones too high, so these results would be unreliable if the narrow f bands of La lay near a band edge, which this calculation doesn't tell.", "The sums count the calculated bands' states within 1.2 eV of the band edges, with BoltzTraP2's limit on the Fermi function's argument (fd._FD_XMAX) set to 60. For the second set, our script finds the mean squared velocity at each energy in bins of 0.005 meV, on up to eight randomly shifted k-meshes. Some of the higher conduction bands in that range were left out, which can make the values at 900 K slightly off.", "BoltzTraP2 interpolated the bands from 572 k-points that symmetry leaves distinct, and misses further points near the edges by about 1 meV. The crystal's lattice planes lie up to 14.9 Å apart, so each k-point near a band edge was put on a line of 16 across the zone, at right angles to those planes. As a check, the sums were repeated with lines of half as many, and with a Fourier series that is smoother from one line to the next, each time with other random shifts. That changes the given tables of Seebeck coefficients and conductivities by 1% or less, with a coefficient's size taken as at least 86 μV/K and at most 500.", "The values without an axis are for grains of all orientations side by side. It can conduct under 5% as well along c as it does at best, so the coefficient there is of little use.", "The remaining notes are on the crystal's structure and ground state.", "The crystal lies 16 meV per atom above another structure of this formula, one from OQMD in space group P6_3/m."]}, "run_times": {"this_property": ["r²SCAN+SOC single point with band energies, 2 runs (12 atoms, 49 k-points): 8 s (bands at 24 k-points) and 22 s (bands at 74 k-points) on 16 vCPUs (AMD EPYC).", "r²SCAN+SOC single point with band energies, 3 runs (12 atoms, 49 k-points, bands at 172 k-points): 26 to 65 s each on 16 vCPUs (Intel Xeon), summing to 2.1 min.", "BoltzTraP2, band interpolation and Boltzmann transport, 3 runs (12 atoms, 18 bands): from 30 s (292 irreducible k-points) to 44 s (572 irreducible k-points) on 4 vCPUs (AMD EPYC), summing to 1.8 min.", "Together these used 50 vCPU-minutes."]}}